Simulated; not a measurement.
{"formula": "EuZn2Sn2", "space_group": "P4/nmm", "property": "magnetic moments under pressure", "method": {"name": "r²SCAN, from cells of slightly less and more volume with the shape and atoms relaxed, at 0 K", "program": "dft", "known_error": "In our tests of r²SCAN on three strongly magnetic metals, the net moment's fall with pressure was within 12% of the measured one in two of them, but three times too small in YFe₂, and in 29 crystals whose d ln m/d ln V was 1 or more, another meta-GGA found no magnetic order in half, and typically differed by a factor of two in the rest."}, "notes": ["The values leave out spin–orbit coupling.", "The remaining notes are on the crystal's structure and ground state.", "r²SCAN puts Eu's filled 4f levels too high, which narrows the gap of a compound of divalent Eu or closes it, and its volume can be 5% too small.", "r²SCAN can choose the wrong magnetic order in a metal."], "caution": "Some of these results are doubtful; see the notes after them.", "values": {"log_moment_slope_with_log_volume": 0.01, "hydrostatic_bulk_modulus_GPa": 55.5}, "structure": {"origin_choice": 2, "cell": {"a": 4.601, "c": 11.183}, "sites": [["Eu", "2c", 0.25, 0.25, 0.2449], ["Zn", "2a", 0.75, 0.25, 0], ["Zn", "2c", 0.25, 0.25, 0.637], ["Sn", "2b", 0.75, 0.25, 0.5], ["Sn", "2c", 0.25, 0.25, 0.8675]], "relaxed_in": "r²SCAN", "starting_structure": "a calculated one from the Materials Project"}, "ground_state": {"method": "r²SCAN", "program": "dft", "energy_above_hull_meV_per_atom": 13, "magnetic_order": "antiferromagnetic", "kind_of_order_is_decided_in_this_method": false}, "notes_on_the_results": {"notes": ["With 2% less and more volume (steps of 0.02 in ln V), and the shape and atoms relaxed, in the same magnetic order, the pressure changes by +1.16 and −1.06 GPa, which is a bulk modulus of 55.5 GPa. Each 1% of volume changes a by 0.36% and c by 0.28%.", "The integral of the spin density's size, which is 1.44 μB per atom, changes by −0.01% when squeezed and by +0.01% when stretched, so d ln m/d ln V is 0.01.", "Its elastic constants didn't settle whether the structure is mechanically stable, and these results are for it with its symmetry kept.", "The remaining notes are on the crystal's structure and ground state.", "The magnetic order is undecided, since the lowest states are too close to rank with confidence."]}, "run_times": {"this_property": ["r²SCAN relaxation in a fixed cell, 7 runs (20 atoms, 256 k-points, spin-polarised): from 41 s to 52 s (both of those: 3 steps) on 16 vCPUs (AMD EPYC), summing to 5.4 min."]}}